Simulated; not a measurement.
{"formula": "BaAl2Si2O8", "space_group": "C2/c", "property": "lattice thermal conductivity", "of": {"temperature_K": 600}, "method": {"name": "the phonons' Boltzmann equation with three-phonon, four-phonon and isotope scattering, and wave-like tunnelling between branches, on forces from r²SCAN", "program": "The DFT code, phono3py 4.13 and FourPhonon 1.3, with our own scripts for the force constants", "known_error": "In our test of r²SCAN near 300 K on 7 crystals with such strongly damped phonons, it was typically a factor of 1.4 from the measured value, and mostly too low."}, "notes": ["The crystal is taken as perfectly ordered, and any mixing of its elements on one kind of site, as in a solid solution, would usually lower the conductivity, and greatly if their masses differ widely.", "The conductivity is a mean over directions, for the perfect lattice as it is at 0 K, whether or not that survives to this temperature.", "The force constants were fitted to the forces in 70 randomly displaced supercells, with Born charges found by perturbation theory with r²SCAN.", "The strongest bonds set the cubic forces' share, which says little of a loosely held atom.", "The carriers' medians are weighted by the heat that each mode carries, and that of the free path needn't be the product of the other two. These medians follow whichever modes still carry the heat, so more scattering can raise them.", "Branches are counted from the lowest at each wavevector.", "The phonons' mesh has 90 wavevectors, and a listed mode's share of the heat is that of all its equivalent wavevectors together. The modes nearest Γ also stand for the longer waves that the mesh misses, so their shares, and those of the lowest frequencies, depend on the mesh. The four-phonon rates are sampled at random, so the lifetime and share of a mode that is scattered mostly that way can be far off.", "Tunnelling between branches is in the conductivity, and is left out of the shares of the heat and of the medians.", "Wavevectors q are in the reciprocal axes of the conventional cell.", "The remaining notes are on the crystal's structure and ground state.", "The gap in r²SCAN is typically 20 to 30% too narrow, by our tests."], "caution": "Some of these results are doubtful; see the notes after them.", "structure": {"cell": {"a": 13.31, "b": 13.079, "c": 8.657, "beta": 100.89}, "sites": [["Ba", "8f", 0.1856, 0.25, 0.2173], ["Al", "8f", 0.0768, 0.1273, 0.534], ["Al", "8f", 0.1332, 0.4331, 0.8907], ["Si", "8f", 0.0763, 0.3648, 0.5251], ["Si", "8f", 0.1416, 0.0688, 0.9019], ["O", "8f", 0.0467, 0.3712, 0.9891], ["O", "8f", 0.0557, 0.1192, 0.9897], ["O", "8f", 0.1069, 0.25, 0.4762], ["O", "8f", 0.1175, 0.4356, 0.3967], ["O", "8f", 0.1309, 0.054, 0.402], ["O", "8f", 0.1353, 0.3863, 0.7033], ["O", "8f", 0.1395, 0.1137, 0.7275], ["O", "8f", 0.2496, 0.1123, 0.0028]], "relaxed_in": "r²SCAN", "starting_structure": "a calculated one from the Materials Project"}, "values": {"conductivity_W_per_m_K": 1.5, "conductivity_by_axis_W_per_m_K": {"a": 1.6, "b": 1.4, "c": 1.5}, "principal_conductivities_W_per_m_K": [1.4, 1.4, 1.8], "isotopically_pure_conductivity_W_per_m_K": 1.5, "conductivity_in_100_nm_grains_W_per_m_K": 1.5, "conductivity_by_axis_within_one_100_nm_grain_W_per_m_K": {"a": 1.6, "b": 1.3, "c": 1.4}, "frequency_below_which_heat_is_carried_in_100_nm_grains_cm-1": {"50%": 84, "90%": 563}, "percent_of_heat_by_the_lowest_three_branches_in_100_nm_grains": 39, "lattice_thermal_diffusivity_mm2_per_s": 0.61, "isochoric_heat_capacity_MJ_per_m3_K": 2.52, "heat_carriers": {"median_free_path_nm": 1.8, "median_speed_km_per_s": 2.2, "median_lifetime_ps": 1.2, "percent_of_heat_capacity_that_carries_half_the_heat": 1.4}, "frequency_below_which_heat_is_carried_cm-1": {"50%": 65, "90%": 553}, "percent_of_heat_by_frequency_cm-1": {"0 to 100": 58, "100 to 200": 13, "200 to 300": 7, "300 to 400": 7, "400 to 500": 4, "500 to 600": 6, "600 to 700": 3, "over 700": 3}, "percent_of_heat_by_branch": {"1": 16, "2": 25, "3": 3, "4": 4, "5": 2, "6": 1, "7 to 156": 49}, "modes_that_carry_the_most_heat": [{"branch": 2, "at": "q = (1/3, 0, 0)", "equivalent_wavevectors": 2, "frequency_cm-1": 27, "speed_km_per_s": 3.3, "lifetime_ps": 15, "percent_of_heat": 6.3}, {"branch": 2, "at": "q = (0, 0, 1/5)", "equivalent_wavevectors": 2, "frequency_cm-1": 28, "speed_km_per_s": 3.6, "lifetime_ps": 12, "percent_of_heat": 4.8}, {"branch": 2, "at": "q = (0, 1/3, 1/5)", "equivalent_wavevectors": 4, "frequency_cm-1": 42, "speed_km_per_s": 3.6, "lifetime_ps": 4.6, "percent_of_heat": 3.6}, {"branch": 2, "at": "q = (1/3, 0, −1/5)", "equivalent_wavevectors": 2, "frequency_cm-1": 34, "speed_km_per_s": 3.3, "lifetime_ps": 8.7, "percent_of_heat": 3.2}, {"branch": 4, "at": "q = (0, 1/3, 0)", "equivalent_wavevectors": 2, "frequency_cm-1": 58, "speed_km_per_s": 5.0, "lifetime_ps": 3.0, "percent_of_heat": 2.9}, {"branch": 1, "at": "q = (0, 0, 1/5)", "equivalent_wavevectors": 2, "frequency_cm-1": 25, "speed_km_per_s": 2.9, "lifetime_ps": 10, "percent_of_heat": 2.8}, {"branch": 1, "at": "q = (1/3, 1/3, 0)", "equivalent_wavevectors": 4, "frequency_cm-1": 37, "speed_km_per_s": 2.7, "lifetime_ps": 4.5, "percent_of_heat": 2.1}, {"branch": 2, "at": "q = (1/3, 1/3, −1/5)", "equivalent_wavevectors": 4, "frequency_cm-1": 46, "speed_km_per_s": 2.8, "lifetime_ps": 4.3, "percent_of_heat": 1.9}], "heat_capacity_weighted_anharmonic_linewidth_percent_of_frequency": 5.5, "cubic_forces_at_classical_thermal_displacements_percent_of_harmonic": 19, "four_phonon_percent_of_heat_carrying_phonons_scattering": 21, "tunnelling_percent_of_conductivity": 58}, "ground_state": {"method": "r²SCAN", "program": "dft", "energy_above_hull_meV_per_atom": 0, "magnetic_order": "none"}, "notes_on_the_results": {"notes": ["The direction of the lowest principal value lies along b.", "The conductivity would be 14% higher without four-phonon scattering, and unchanged in the relaxation-time approximation.", "Our own correction for the longest sound waves, which phono3py's mesh samples poorly, gives 7% of the conductivity.", "The grains' walls are taken to scatter every phonon. The conductivity in grains includes 0.89 W/(m K) of tunnelling, which was calculated again with the walls' scattering added to the modes' widths. The values by axis within one grain include tunnelling.", "Tunnelling isn't calculated again for the mean values without four-phonon scattering and with one isotope of each element, but is held at 0.89 W/(m K).", "By the fitted force constants, the lowest optical mode at Γ is 54 cm⁻¹, with 85% of its kinetic energy on Ba and 12% on O; and the lowest mode of the waves that double the cell, at q = (1/2, 1/2, 1/2), is 44 cm⁻¹, with 69% of its kinetic energy on Ba and 20% on O. A mode can be low because its atoms are heavy, so these shares needn't show which atom is held most loosely.", "At 600 K its phonons are strongly damped. Heat then also shifts their frequencies, which is left out, and can change the value by a third or more.", "A separate calculation of its harmonic spectrum, by frozen waves, found no imaginary mode at its own wavevectors."]}, "run_times": {"this_property": ["Drawing of randomly displaced supercells: 11 s on 4 vCPUs (AMD EPYC).", "r²SCAN single point, 74 runs: from 8 s (156 atoms, 1 k-point) to 1.8 min (260 atoms, 4 k-points) on 16 vCPUs (Intel Xeon), summing to 42 min.", "r²SCAN DFPT permittivity and Born charges with their ground state (52 atoms, 18 k-points, further k-points of its own for the field's response): 77 s on 16 vCPUs (Intel Xeon).", "phono3py and FourPhonon, phonon Boltzmann transport with three-phonon scattering and randomly sampled four-phonon processes, after a fit of force constants to given forces (52 atoms, 90 three-phonon q-points): 32 min on 16 vCPUs (AMD EPYC).", "Together these used 20 vCPU-hours."]}}